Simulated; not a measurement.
{"formula": "Sr3Zn2Al2", "space_group": "Pbcm", "property": "relaxed structure and formation energy", "method": {"name": "r²SCAN", "program": "dft", "known_error": "On alloys and other crystals with few anions or none in our tests, it missed measured formation enthalpies by 0.05 eV per atom and volumes by 1.5% on average. Its competing phases and elements may have used any of our builds. Put on one zero, their energies agreed within 0.13 meV per atom in nine of ten, but about one magnetic run in fifty ended in another state."}, "notes": ["A learned potential took the relaxation's first steps, and DFT finished it. No distortion of lower symmetry was looked for, except any that an order of spins or orbitals brings, so the crystal may be unstable against one.", "The hull is built from a list of measured and predicted phases of these elements, in the same method. Most of those were relaxed by a learned potential and then loosely by DFT, which in a few left the potential's cell as it was.", "The states at the Fermi level are averaged over about 0.1 eV.", "A label such as Sr1 counts that element's sites, in the structure's order.", "The formation energy is relative to fcc Sr (ferromagnetic in r²SCAN, unlike the real metal; the moments lower that metal by about 8 meV per Sr atom), hcp Zn and fcc Al.", "Our list of phases has no other structure of this formula, so none was compared."], "values": {"formation_energy_eV_per_atom": -0.215, "energy_above_hull_meV_per_atom": 43, "cohesive_energy_eV_per_atom": 2.43, "band_gap_eV": 0.0, "states_at_fermi_level_per_eV_per_atom": 0.37, "unenhanced_sommerfeld_coefficient_mJ_per_K2_per_mol_of_atoms": 0.88, "density_g_per_cm3": 3.77, "volume_Å3_per_atom": 28.16, "magnetic_order": "none", "dimensions_of_bonding": 3, "is_polar": false, "nearest_neighbours_Å": {"Zn–Al": 2.69, "Sr–Al": 3.23, "Sr–Zn": 3.28}, "neighbours": {"Sr1": "5 Al at 3.23 to 3.64 Å, 4 Zn (2 at 3.40 and 2 at 3.45 Å) and 6 Sr (2 at 3.87, 2 at 3.99 and 2 at 4.12 Å)", "Sr2": "4 Zn at 3.28 to 3.46 Å, 5 Al at 3.36 to 3.84 Å and 5 Sr at 3.80 to 4.12 Å", "Zn": "3 Al (1 at 2.69, 1 at 2.72 and 1 at 2.79 Å), 1 Zn at 3.06 Å and 6 Sr at 3.28 to 3.46 Å", "Al1": "4 Zn (2 at 2.72 and 2 at 2.79 Å) and 8 Sr at 3.58 to 3.84 Å [icosahedron]", "Al2": "2 Zn at 2.69 Å (119° apart) and 7 Sr at 3.23 to 3.51 Å"}, "lowest_mixture_of_other_formulas": [{"formula": "Sr2Zn2Al", "space_group": "Immm", "share_of_atoms": 0.714, "formation_energy_eV_per_atom": -0.257, "structure_is_from": "Alexandria"}, {"formula": "Sr8Al7", "space_group": "P2_13", "share_of_atoms": 0.179, "formation_energy_eV_per_atom": -0.244, "structure_is_from": "the Materials Project"}, {"formula": "Sr4Al5", "space_group": "P6_3/mmc", "share_of_atoms": 0.107, "formation_energy_eV_per_atom": -0.282, "structure_is_by_analogy": true}], "energy_above_that_mixture_meV_per_atom": 43}, "structure": {"cell": {"a": 6.245, "b": 8.701, "c": 14.508}, "sites": [["Sr", "4d", 0.1549, 0.2406, 0.25], ["Sr", "8e", 0.371, 0.6136, 0.6023], ["Zn", "8e", 0.1196, 0.5333, 0.09], ["Al", "4c", 0.1144, 0.25, 0], ["Al", "4d", 0.3231, 0.5913, 0.25]], "relaxed_in": "r²SCAN", "before_relaxation": {"source": "a calculated one from the Alexandria database", "space_group": "Pbcm", "cell": {"a": 6.271, "b": 8.72, "c": 14.603}, "sites": [["Sr", "4d", 0.1518, 0.2428, 0.25], ["Sr", "8e", 0.3722, 0.6126, 0.6028], ["Zn", "8e", 0.12, 0.5345, 0.0901], ["Al", "4c", 0.1192, 0.25, 0], ["Al", "4d", 0.3283, 0.5946, 0.25]]}}, "notes_on_the_results": {"notes": ["No moments survive from a start with parallel spins. The first, coarse run had moments, which died in the relaxation."]}, "run_times": {"relaxation_and_ground_state": ["The learned potential PET-MAD, first guess at the structure, which DFT may not use (28 atoms): 10 s on 4 vCPUs (AMD EPYC).", "r²SCAN single point (28 atoms, 12 k-points, spin-polarised): 2.3 min on 4 vCPUs (Intel Xeon).", "r²SCAN single point, 3 runs (28 atoms): from 17 s (48 k-points, spin-polarised, light settings) to 35 s (120 k-points) on 16 vCPUs, summing to 69 s.", "r²SCAN relaxation, 2 runs (28 atoms, 48 k-points, spin-polarised, 6 steps): 53 s to 3.2 min each on 16 vCPUs.", "r²SCAN single point with band energies (28 atoms, 60 k-points, bands at 84 k-points): 72 s on 16 vCPUs (Intel Xeon).", "Together these used 1.9 vCPU-hours."]}}